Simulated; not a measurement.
{"formula": "Ca[B(OH)4]2·2H2O", "space_group": "P2/c", "property": "electric field gradients and quadrupole couplings", "method": {"name": "r²SCAN+rVV10", "program": "dft", "known_error": "In our tests on 74 crystals, 83 quadrupole couplings of various elements lay typically 10% from the measured ones, and within 25% four times in five, though small ones can be far off."}, "notes": ["The gradients are for atoms at rest. Vzz is the tensor's principal value of largest size. A coupling is the size of eQVzz/h, for the isotope's tabulated quadrupole moment Q (Stone, IAEA, INDC(NDS)-0833, 2021). A site's number counts its element's sites in the structure's order.", "Our tests had no ²H. Where water or a CH₃, NH₃ or NH₄ group turns, a measured coupling is an average, and can be far smaller.", "The remaining notes are on the crystal's structure and ground state.", "The gap in r²SCAN+rVV10 is typically 20 to 30% too narrow, by our tests."], "caution": "Some of these results are doubtful; see the notes after them.", "structure": {"cell": {"a": 7.819, "b": 6.522, "c": 7.876, "beta": 104.43}, "sites": [["Ca", "2e", 0, 0.033, 0.25], ["H", "4g", 0.085, 0.3406, 0.0135], ["H", "4g", 0.2161, 0.4803, 0.2495], ["H", "4g", 0.3391, 0.1623, 0.8077], ["H", "4g", 0.3554, 0.2313, 0.4148], ["H", "4g", 0.3672, 0.3278, 0.0788], ["H", "4g", 0.3764, 0.0897, 0.1001], ["B", "4g", 0.1846, 0.2733, 0.5705], ["O", "4g", 0.0078, 0.225, 0.9646], ["O", "4g", 0.2286, 0.4817, 0.6336], ["O", "4g", 0.2279, 0.2532, 0.4007], ["O", "4g", 0.2718, 0.1129, 0.6931], ["O", "4g", 0.421, 0.2046, 0.0422]], "relaxed_in": "r²SCAN+rVV10", "starting_structure": "a measured one from the Crystallography Open Database"}, "values": {"sites": {"Ca": {"Vzz_1e21_V_per_m2": -0.86, "asymmetry": 0.69, "isotope": "43Ca", "quadrupole_coupling_size_MHz": 0.844, "highest_NQR_line_MHz": 0.172}, "H1": {"Vzz_1e21_V_per_m2": 3.26, "asymmetry": 0.08, "isotope": "2H", "quadrupole_coupling_size_MHz": 0.225, "highest_NQR_line_MHz": 0.173}, "H2": {"Vzz_1e21_V_per_m2": 3.75, "asymmetry": 0.06, "isotope": "2H", "quadrupole_coupling_size_MHz": 0.259, "highest_NQR_line_MHz": 0.198}, "H3": {"Vzz_1e21_V_per_m2": 3.48, "asymmetry": 0.09, "isotope": "2H", "quadrupole_coupling_size_MHz": 0.24, "highest_NQR_line_MHz": 0.186}, "H4": {"Vzz_1e21_V_per_m2": 3.14, "asymmetry": 0.08, "isotope": "2H", "quadrupole_coupling_size_MHz": 0.217, "highest_NQR_line_MHz": 0.167}, "H5": {"Vzz_1e21_V_per_m2": 3.31, "asymmetry": 0.12, "isotope": "2H", "quadrupole_coupling_size_MHz": 0.228, "highest_NQR_line_MHz": 0.178}, "H6": {"Vzz_1e21_V_per_m2": 3.24, "asymmetry": 0.11, "isotope": "2H", "quadrupole_coupling_size_MHz": 0.224, "highest_NQR_line_MHz": 0.174}, "B": {"Vzz_1e21_V_per_m2": -0.193, "asymmetry": 0.8, "Vzz_axis": "at 62° to its shortest bond (to O)", "isotope": "11B", "quadrupole_coupling_size_MHz": 0.19, "highest_NQR_line_MHz": 0.104}, "O1": {"Vzz_1e21_V_per_m2": 10.5, "asymmetry": 0.73, "isotope": "17O", "quadrupole_coupling_size_MHz": 6.52, "highest_NQR_line_MHz": 1.81}, "O2": {"Vzz_1e21_V_per_m2": 11.5, "asymmetry": 0.77, "isotope": "17O", "quadrupole_coupling_size_MHz": 7.1, "highest_NQR_line_MHz": 1.95}, "O3": {"Vzz_1e21_V_per_m2": 10.2, "asymmetry": 0.8, "isotope": "17O", "quadrupole_coupling_size_MHz": 6.34, "highest_NQR_line_MHz": 1.73}, "O4": {"Vzz_1e21_V_per_m2": 11.2, "asymmetry": 0.72, "isotope": "17O", "quadrupole_coupling_size_MHz": 6.95, "highest_NQR_line_MHz": 1.92}, "O5": {"Vzz_1e21_V_per_m2": -12.4, "asymmetry": 0.85, "isotope": "17O", "quadrupole_coupling_size_MHz": 7.68, "highest_NQR_line_MHz": 2.08}}}, "ground_state": {"method": "r²SCAN+rVV10", "program": "dft", "energy_above_hull_meV_per_atom": 3, "magnetic_order": "none"}, "notes_on_the_results": {"notes": ["By Löwdin's projections, B's p orbital along the axis of Vzz holds 0.59 electrons, and the two across it 0.58 each on average. These counts move charge from anions to cations, so they compare only between sites with like neighbours, and to about 0.03 electron. In our tests an imbalance of under 0.2 electron followed the gradient poorly.", "Where the asymmetry is near 1, Vzz's sign and axis say little.", "The remaining notes are on the crystal's structure and ground state.", "Its volume ends 6% smaller than in the measured structure from which it began. The calculation leaves out thermal and zero-point expansion."]}, "run_times": {"this_property": ["r²SCAN+rVV10 single point with electric field gradients (50 atoms, 90 k-points): 13 s on 16 vCPUs (AMD EPYC).", "r²SCAN+rVV10 single point (50 atoms, 90 k-points): 19 s on 16 vCPUs (AMD EPYC).", "Together these used 8.5 vCPU-minutes."]}}